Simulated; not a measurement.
{"subject": "Diffusion of one Ir adatom at a B step (with a triangular microfacet), with Zn in every second site of its edge, of Ir(111)", "series": ["Ir adatoms at a B step (with a triangular microfacet) of Ir(111), with a solute in its edge, in which the solute changes"], "substrate": "The cell has Ir₉₄Zn₂ and one adatom, in 10.84 × 12.72 Å at 90°, and is 24.9 Å high. It was cut from the fcc crystal (a = 3.834 Å in r²SCAN+rVV10), with close-packed rows along x, and its lowest 48 atoms are held. The slab is the vicinal (3 3 2) face, whose straight steps have no kinks and lie only five or six rows apart. The added element's arrangement is a chosen model, and wasn't compared with others, such as mixed, clustered or misfitted ones. The clean slab was relaxed in each semilocal method, also from one random shake, which found nothing lower by over 0.02 eV. No other reconstruction was tried, whatever the real face does.", "method": {"r²SCAN+rVV10": "Plane-wave PAW in the DFT code, with a cutoff of 570 eV (the middle of a smooth one), 3 × 3 k-points centred on Γ, Gaussian smearing of 0.15 eV extrapolated to zero, and a dipole correction. Spin is collinear, with a free moment. Each site and saddle is converged to 0.03 eV/Å on DFT's own forces, and each saddle's DFT curvature along its path is negative or nearly zero, unless a doubt says otherwise. Forces had an SCF tolerance of 1e-6 eV an atom, which is looser than the default. Each energy had the default, and the program's search for lower electronic states.", "PBEsol": "Converged in the same way at its own lattice constant (-0.1%), with a cutoff of 420 eV. Its points began at r²SCAN+rVV10's, and it had no search of its own for other sites or paths.", "RPBE": "Converged in the same way at its own lattice constant (+1.4%), with a cutoff of 420 eV. Its points began at r²SCAN+rVV10's, and it had no search of its own for other sites or paths.", "search": "The learned potential PET-MAD-S v1.6.0, corrected to this case's 46 r²SCAN+rVV10 points, proposed the structures. From 22 unlike places it found 11 sites and traced 10 paths between sites, and 6 exchanges with one surface atom, of which DFT followed the lowest if it came within about 0.6 eV of the hops. Every energy here is DFT's, but which sites a saddle joins, and the stability of each point in other directions, rest on that corrected potential.", "left_out": "The energies have no zero-point or thermal part, and no spin–orbit coupling. The cell is neutral, and the surface has no defects but those named."}, "known_errors": ["Against 5 measured barriers along steps, r²SCAN+rVV10's median error is 35% (0.27 eV), and against 10 measured Ehrlich–Schwoebel barriers it is 0.15 eV (120% of their mean size), with 0.68 eV the worst. PBEsol's are 39% and 136%, and RPBE's 30% and 98%. Always guessing the median measured value would err by 18% and 0.05 eV (44%), so both miss our marks. It was noticed afterwards that one measured descent probably counts from a trap at the step's brink. Counted so, r²SCAN+rVV10's median error falls to 0.10 eV (85%), which still misses. Real steps have kinks, at which descent can be easier. On flat faces, mostly of metals, r²SCAN+rVV10's barriers have a median error of 26% against 87 measurements, which misses our mark of 20%.", "Against 26 measured adsorption energies of metal atoms, nearly all on metals, r²SCAN+rVV10's median error is 26% (0.53 eV; always guessing the measured median gives 15%), and it binds too strongly in 21. That misses our mark of 10%.", "A harder search from other starts, begun on another potential, was made for 7 random cases of this sort (1 slower one had not ended, and may do worse). It changed none of 27 barriers by over 0.03 eV, and 1 more had a value in only one of the searches. Rearranged structures are only met by chance, and it met one over 0.1 eV below the usual search's lowest in none of those cases.", "In 4 random cases at steps, one more layer with a finer k-mesh and more vacuum changed barriers by a mean of 0.02 eV (4% of their mean size) and at most 0.05 eV, and adsorption energies by a mean of 0.01 eV (1% or less of their mean size) and at most 0.01 eV. It changed one case's Ehrlich–Schwoebel barriers by more, from +0.09 to -0.06 eV by a hop, and from -0.07 to -0.16 by exchange. Wider terraces weren't tried. "], "meanings": "An adsorption energy is from the clean slab and the free atom, and is negative where the atom binds. The terrace's hop runs along the step, between the first and second rows behind the edge's own. A barrier for descending counts from the lowest site at the brink, or from the terrace's if the brink has none. An Ehrlich–Schwoebel barrier is the descent's saddle less that of the terrace's hop. In an exchange the adatom takes the place of an atom of the edge, and pushes it out to the step's foot. Exchange on the terrace and along the foot isn't covered, though on some (100) faces it is the terrace's easier move.", "doubts": ["Some of these results are doubtful; see the notes after them."], "energies_eV": {"barrier for hopping on the terrace": {"r²SCAN+rVV10": 0.401, "PBEsol": 0.416, "RPBE": 0.404}, "barrier for hopping along the step's foot": {"r²SCAN+rVV10": 0.72, "PBEsol": 0.705, "RPBE": 0.61}, "barrier for descending by a hop": {"r²SCAN+rVV10": 1.123, "PBEsol": 1.188, "RPBE": 0.995}, "Ehrlich–Schwoebel barrier, by a hop": {"r²SCAN+rVV10": 0.518, "PBEsol": 0.473, "RPBE": 0.322}, "barrier for descending by exchange": {"r²SCAN+rVV10": 0.484, "PBEsol": 0.552, "RPBE": 0.475}, "Ehrlich–Schwoebel barrier, by exchange": {"r²SCAN+rVV10": -0.121, "PBEsol": -0.162, "RPBE": -0.198}, "energy at the step's foot, from the terrace": {"r²SCAN+rVV10": -0.957, "PBEsol": -1.046, "RPBE": -0.769}, "adsorption energy at the step's foot": {"r²SCAN+rVV10": -6.418, "PBEsol": -7.172, "RPBE": -5.53}, "adsorption energy in the rearranged structure": {"r²SCAN+rVV10": -7.475}}, "agreement_between_methods": ["The barrier for hopping along the step's foot spans 0.110 eV among these 3 methods, or 16% of their mean size.", "The adsorption energy at the step's foot spans 1.642 eV among these 3 methods, or 26% of their mean size.", "Of descent by a hop and descent by exchange, descent by exchange is lower in r²SCAN+rVV10, PBEsol and RPBE.", "They agree on the sign of each energy that more than one of them gives."], "rates_per_second": {"about": "At 25, 100, 250 and 400 °C, for crossing one copy of that saddle from the site that its barrier counts from, by transition-state theory with no tunnelling or recrossing. Every method takes r²SCAN+rVV10's prefactors, which treat the adatom alone, on a held slab, as a quantum harmonic oscillator. The prefactors haven't been checked against measurements, and an error of 0.1 eV in a barrier changes a rate 49-fold at 25 °C and 5.6-fold at 400 °C.", "hopping on the terrace": {"prefactor": "2.4e12, 2.4e12, 2.4e12, 2.4e12 (from vibrations of 2.5, 2.8 and 4.9 THz at the site, and 2.9 and 4.9 THz across the saddle)", "r²SCAN+rVV10": "3.9e5, 9.0e6, 3.2e8, 2.3e9", "PBEsol": "2.2e5, 5.7e6, 2.3e8, 1.8e9", "RPBE": "3.5e5, 8.2e6, 3.0e8, 2.2e9", "fastest_over_slowest": "1.8, 1.6, 1.4, 1.3"}, "hopping along the step's foot": {"prefactor": "1.7e12, 1.7e12, 1.7e12, 1.7e12 (from vibrations of 2.0, 3.0 and 4.5 THz at the site, and 3.5 and 4.5 THz across the saddle)", "r²SCAN+rVV10": "1.2e0, 3.2e2, 2.0e5, 6.9e6", "PBEsol": "2.1e0, 5.1e2, 2.8e5, 9.0e6", "RPBE": "8.3e1, 9.9e3, 2.3e6, 4.6e7", "fastest_over_slowest": "72, 31, 11, 6.7"}, "descending by a hop": {"prefactor": "1.9e12, 1.9e12, 1.9e12, 1.9e12 (from vibrations of 2.3, 2.7 and 5.2 THz at the site, and 3.0 and 5.7 THz across the saddle)", "r²SCAN+rVV10": "1.9e-7, 1.3e-3, 2.8e1, 7.3e3", "PBEsol": "1.5e-8, 1.7e-4, 6.7e0, 2.4e3", "RPBE": "2.8e-5, 6.8e-2, 4.8e2, 6.6e4", "fastest_over_slowest": "1.8e3, 4.0e2, 72, 28"}, "descending by exchange": {"prefactor": "2.4e12, 2.4e12, 2.4e12, 2.4e12 (assumed to be that for hopping on the terrace, so these rates may be tenfold off or more)", "r²SCAN+rVV10": "1.6e4, 6.8e5, 5.1e7, 5.6e8", "PBEsol": "1.1e3, 8.3e4, 1.1e7, 1.7e8", "RPBE": "2.2e4, 9.1e5, 6.2e7, 6.5e8", "fastest_over_slowest": "20, 11, 5.5, 3.8"}}, "sites_and_saddles_in_r²SCAN+rVV10": {"terrace site": {"nearest_neighbours_A": "2 Ir at 2.44, 1 Ir at 2.46", "distance_beyond_the_edge's_row_A": -3.0, "height_over_the_edge's_row_A": 1.94, "most_displaced_atom_of_the_slab": "Ir, by 0.15 Å", "adatom's_Bader_charge_e": -0.08, "adatom's_Hirshfeld_moment_muB": 1.09, "cell's_moment_muB": 2.92, "change_in_the_work_function_eV": -0.37, "atoms_around_the_adatom_A": "Ir 0.00 0.00 0.00; Ir 1.45 1.09 -1.64; Ir -1.45 1.08 -1.64; Ir 0.00 -1.34 -2.07; Zn 0.00 3.37 -1.32; Ir 2.74 -1.24 -2.14; Ir -2.74 -1.24 -2.14"}, "saddle on the terrace": {"energy_over_the_terrace_site_eV": 0.401, "nearest_neighbours_A": "2 Ir at 2.41", "distance_beyond_the_edge's_row_A": -3.36, "height_over_the_edge's_row_A": 1.96, "most_displaced_atom_of_the_slab": "Ir, by 0.18 Å", "adatom's_Bader_charge_e": -0.06, "adatom's_Hirshfeld_moment_muB": 1.29, "cell's_moment_muB": 1.97, "change_in_the_work_function_eV": -0.36, "adatom's_rough_share_of_the_motion_along_the_path": 0.94, "atoms_around_the_adatom_A": "Ir 0.00 0.00 0.00; Ir 0.76 -0.96 -2.08; Ir -0.74 1.56 -1.68; Ir 1.98 1.39 -1.65; Ir -2.03 -0.84 -2.03; Ir 0.70 3.71 -1.33; Ir 3.42 -0.85 -2.08; Ir -3.45 1.41 -1.71; Ir -0.69 -3.19 -2.49; Ir -0.69 0.27 -4.10"}, "site at the brink": {"energy_over_the_terrace_site_eV": -0.204, "nearest_neighbours_A": "2 Ir at 2.45, 1 Ir at 2.49", "distance_beyond_the_edge's_row_A": -1.55, "height_over_the_edge's_row_A": 1.97, "most_displaced_atom_of_the_slab": "Ir, by 0.11 Å", "adatom's_Bader_charge_e": -0.11, "adatom's_Hirshfeld_moment_muB": 0.54, "cell's_moment_muB": 0.71, "change_in_the_work_function_eV": -0.39, "atoms_around_the_adatom_A": "Ir 0.00 0.00 0.00; Ir -1.42 -0.40 -1.96; Ir 1.42 -0.40 -1.96; Ir 0.00 1.86 -1.66; Ir 0.00 -2.68 -2.42; Zn -2.75 1.92 -1.58; Zn 2.75 1.92 -1.58; Ir 0.00 0.85 -4.03"}, "saddle of the descent by a hop": {"energy_over_the_terrace_site_eV": 0.918, "nearest_neighbours_A": "1 Ir at 2.25, 1 Zn at 2.43", "distance_beyond_the_edge's_row_A": 1.11, "height_over_the_edge's_row_A": 1.55, "most_displaced_atom_of_the_slab": "Zn, by 0.24 Å", "adatom's_Bader_charge_e": -0.28, "adatom's_Hirshfeld_moment_muB": 0.01, "cell's_moment_muB": 0.07, "change_in_the_work_function_eV": -0.16, "adatom's_rough_share_of_the_motion_along_the_path": 0.98, "atoms_around_the_adatom_A": "Ir 0.00 0.00 0.00; Ir 1.25 -0.80 -1.69; Zn -1.75 -0.78 -1.49; Ir -0.18 0.47 -3.61; Ir -0.17 -3.08 -2.08; Zn 3.88 -0.81 -1.61"}, "saddle of the descent by exchange": {"energy_over_the_terrace_site_eV": 0.279, "nearest_neighbours_A": "1 Ir at 2.40, 1 Ir at 2.42", "distance_beyond_the_edge's_row_A": -0.98, "height_over_the_edge's_row_A": 2.01, "most_displaced_atom_of_the_slab": "Ir, by 0.11 Å", "adatom's_Bader_charge_e": -0.15, "adatom's_Hirshfeld_moment_muB": 1.26, "cell's_moment_muB": 1.81, "change_in_the_work_function_eV": -0.36, "adatom's_rough_share_of_the_motion_along_the_path": 0.91, "atoms_around_the_adatom_A": "Ir 0.00 0.00 0.00; Ir 0.76 1.36 -1.82; Ir -0.70 -0.98 -2.10; Zn -2.04 1.33 -1.64; Ir 2.03 -0.93 -2.15; Zn 3.45 1.34 -1.72; Ir -3.42 -0.95 -2.18; Ir 0.71 -3.22 -2.56"}, "site at the step's foot": {"energy_over_the_terrace_site_eV": -0.957, "nearest_neighbours_A": "1 Ir at 2.48, 2 Ir at 2.53, 1 Ir at 2.74, 1 Zn at 2.77", "distance_beyond_the_edge's_row_A": 2.31, "height_over_the_edge's_row_A": -0.04, "most_displaced_atom_of_the_slab": "Zn, by 0.12 Å", "adatom's_Bader_charge_e": -0.15, "adatom's_Hirshfeld_moment_muB": 0.24, "cell's_moment_muB": 1.09, "change_in_the_work_function_eV": -0.05, "atoms_around_the_adatom_A": "Ir 0.00 0.00 0.00; Ir 1.09 -2.20 -0.35; Ir 1.17 1.33 -1.80; Ir -0.23 -1.01 -2.31; Ir -1.57 1.28 -1.85; Zn -1.64 -2.22 -0.18; Ir 2.53 -1.00 -2.27; Ir -2.95 -0.99 -2.26; Ir -0.21 3.63 -1.49"}, "saddle along the step's foot": {"energy_over_the_terrace_site_eV": -0.237, "nearest_neighbours_A": "1 Ir at 2.39, 1 Ir at 2.41, 2 Ir at 2.80", "distance_beyond_the_edge's_row_A": 2.3, "height_over_the_edge's_row_A": 0.01, "most_displaced_atom_of_the_slab": "Ir, by 0.10 Å", "adatom's_Bader_charge_e": -0.06, "adatom's_Hirshfeld_moment_muB": 0.84, "cell's_moment_muB": 1.61, "change_in_the_work_function_eV": -0.09, "adatom's_rough_share_of_the_motion_along_the_path": 0.98, "atoms_around_the_adatom_A": "Ir 0.00 0.00 0.00; Ir 0.00 -2.36 -0.37; Ir 0.00 1.42 -1.95; Ir -1.36 -0.97 -2.24; Ir 1.36 -0.97 -2.24; Zn -2.74 -2.25 -0.29; Zn 2.74 -2.25 -0.29; Ir -2.73 1.33 -1.97; Ir 2.73 1.33 -1.97; Ir 1.36 3.65 -1.56; Ir -1.36 3.65 -1.56"}, "rearranged structure": {"energy_over_the_terrace_site_eV": -2.014, "nearest_neighbours_A": "1 Ir at 2.61, 2 Ir at 2.65, 1 Ir at 2.66, 1 Ir at 2.67, 1 Ir at 2.68, 1 Zn at 2.69, 1 Ir at 2.71", "distance_beyond_the_edge's_row_A": 0.01, "height_over_the_edge's_row_A": 0.01, "most_displaced_atom_of_the_slab": "Zn, by 2.66 Å, with its neighbours 1 Ir at 2.54, 3 Ir at 2.65, 1 Ir at 2.69 Å", "adatom's_Bader_charge_e": -0.15, "adatom's_Hirshfeld_moment_muB": 0.0, "change_in_the_work_function_eV": 0.0, "atoms_around_the_adatom_A": "Ir 0.00 0.00 0.00; Ir 0.00 -1.07 -2.38; Ir 1.37 -2.24 -0.36; Ir -1.35 -2.25 -0.36; Ir -1.37 1.31 -1.87; Ir -2.66 -0.01 -0.02; Ir 2.68 0.01 0.00; Zn 1.36 2.29 0.34; Ir 1.37 1.26 -1.98; Ir -2.71 -1.06 -2.36; Ir 2.73 -1.06 -2.36; Ir 0.00 3.59 -1.52"}}, "clean_surface": {"work_function_eV": {"r²SCAN+rVV10": 5.29, "PBEsol": 5.29, "RPBE": 5.02}}, "free_atom": {"moment_muB": {"r²SCAN+rVV10": 3.0, "PBEsol": 3.0, "RPBE": 3.0}}, "notes_on_the_results": {"doubts": ["The search met a structure in which the atom has gone beneath the surface, or displaced or reacted with its atoms, and which is 1.06 eV lower in r²SCAN+rVV10. So any barriers are those of a metastable adatom. In r²SCAN+rVV10 that structure is the exchange's end.", "For the clean slab, the program warned in r²SCAN+rVV10 that it couldn't rule out a lower magnetic state."]}, "run_times": ["r²SCAN+rVV10 relaxation of a bulk metal in the DFT code (1 atoms): 12 s on 8 vCPUs (AMD EPYC).", "r²SCAN+rVV10 relaxation of a clean slab (96 atoms): 4,572 s on 16 vCPUs (Intel Xeon).", "search for sites and paths on the learned potential PET-MAD-S v1.6.0 (97 atoms): 834 s on 8 vCPUs (AMD EPYC).", "r²SCAN+rVV10 single points that steer the search in the DFT code, 9 runs (97 atoms): 351 to 1,683 s each on 16 vCPUs (AMD EPYC).", "search for sites and paths on the learned potential PET-MAD-S v1.6.0, corrected to the DFT points so far, 4 runs (97 atoms): 380 to 735 s each on 8 vCPUs (AMD EPYC, Intel Xeon).", "r²SCAN+rVV10 points that settle a minimum, and its search for lower states, in the DFT code, 3 runs (97 atoms): 2,247 to 5,011 s each on 16 vCPUs (Intel Xeon).", "r²SCAN+rVV10 points that settle a saddle, and its search for lower states, in the DFT code, 6 runs (97 atoms): 94 to 202 s each on one H100.", "r²SCAN+rVV10 points that settle a minimum, and its search for lower states, in the DFT code (97 atoms): 114 s on one H100.", "r²SCAN+rVV10 single point of a clean slab, with the search for lower states, in the DFT code (96 atoms): 3,160 s on 16 vCPUs (AMD EPYC).", "r²SCAN+rVV10 states of a free atom in the DFT code (1 atoms): 242 s on 8 vCPUs (AMD EPYC).", "r²SCAN+rVV10 single points for the adatom's vibrations in the DFT code, 3 runs (97 atoms): 1,694 to 5,045 s each on 16 vCPUs (AMD EPYC, Intel Xeon).", "r²SCAN+rVV10 single points for the adatom's vibrations in the DFT code, 3 runs (97 atoms): 35 to 82 s each on one H100.", "PBEsol relaxation of a bulk metal in the DFT code (1 atoms): 8 s on 8 vCPUs (AMD EPYC).", "PBEsol relaxation of a clean slab, 2 runs (96 atoms): 129 to 480 s each on 16 vCPUs (AMD EPYC).", "PBEsol single point of a clean slab, with the search for lower states, in the DFT code (96 atoms): 368 s on 16 vCPUs (AMD EPYC).", "PBEsol states of a free atom in the DFT code (1 atoms): 30 s on 8 vCPUs (AMD EPYC).", "PBEsol points that settle a minimum, and its search for lower states, in the DFT code, 3 runs (97 atoms): 584 to 843 s each on 16 vCPUs (Intel Xeon).", "PBEsol points that settle a saddle, and its search for lower states, in the DFT code, 5 runs (97 atoms): 45 to 68 s each on one H100.", "RPBE relaxation of a bulk metal in the DFT code (1 atoms): 9 s on 8 vCPUs (AMD EPYC).", "RPBE relaxation of a clean slab, 2 runs (96 atoms): 159 to 624 s each on 16 vCPUs (AMD EPYC 9755, Intel Xeon).", "RPBE single point of a clean slab, with the search for lower states, in the DFT code (96 atoms): 698 s on 16 vCPUs (Intel Xeon).", "RPBE states of a free atom in the DFT code (1 atoms): 49 s on 8 vCPUs (AMD EPYC).", "RPBE points that settle a minimum, and its search for lower states, in the DFT code, 3 runs (97 atoms): 696 to 1,695 s each on 16 vCPUs (AMD EPYC, Intel Xeon).", "RPBE points that settle a saddle, and its search for lower states, in the DFT code, 5 runs (97 atoms): 46 to 64 s each on one H100."]}